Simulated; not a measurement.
{"formula": "MoRu6Al5", "space_group": "Immm", "property": "relaxed structure and formation energy", "method": {"name": "r²SCAN", "program": "dft", "known_error": "On alloys and other crystals with few anions or none in our tests, it missed measured formation enthalpies by 0.05 eV per atom and volumes by 1.5% on average. Its competing phases and elements may have used one too. Put on one zero, their energies agreed within 0.13 meV per atom in nine of ten, but about one magnetic run in fifty ended in another state."}, "notes": ["A learned potential took the relaxation's first steps, and DFT finished it. No distortion of lower symmetry was looked for, except any that an order of spins or orbitals brings, so the crystal may be unstable against one.", "The hull is built from a list of measured and predicted phases of these elements, in the same method. Most of those were relaxed by a learned potential and then loosely by DFT, which in a few left the potential's cell as it was.", "In our tests the cohesive energies of 22 transition metals missed by 0.4 eV per atom on average, and a compound carries its elements' errors in proportion.", "The states at the Fermi level are averaged over about 0.1 eV.", "A label such as Ru1 counts that element's sites, in the structure's order.", "The formation energy is relative to bcc Mo, hcp Ru and fcc Al.", "Our list of phases has no other structure of this formula, so none was compared."], "structure": {"cell": {"a": 4.251, "b": 6.004, "c": 12.714}, "sites": [["Mo", "2a", 0, 0, 0], ["Ru", "4h", 0, 0.2471, 0.5], ["Ru", "8l", 0, 0.2511, 0.1667], ["Al", "2d", 0.5, 0, 0.5], ["Al", "4i", 0, 0, 0.3321], ["Al", "4j", 0.5, 0, 0.1656]], "relaxed_in": "r²SCAN", "before_relaxation": {"source": "a calculated one from the Alexandria database", "space_group": "Immm", "cell": {"a": 4.279, "b": 6.062, "c": 12.785}, "sites": [["Mo", "2a", 0, 0, 0], ["Ru", "4h", 0, 0.2459, 0.5], ["Ru", "8l", 0, 0.252, 0.1667], ["Al", "2d", 0.5, 0, 0.5], ["Al", "4i", 0, 0, 0.3316], ["Al", "4j", 0.5, 0, 0.1653]]}}, "values": {"formation_energy_eV_per_atom": -0.663, "energy_above_hull_meV_per_atom": 0, "cohesive_energy_eV_per_atom": 5.78, "band_gap_eV": 0.0, "states_at_fermi_level_per_eV_per_atom": 0.38, "unenhanced_sommerfeld_coefficient_mJ_per_K2_per_mol_of_atoms": 0.91, "density_g_per_cm3": 8.57, "volume_Å3_per_atom": 13.52, "magnetic_order": "none", "dimensions_of_bonding": 3, "is_polar": false, "nearest_neighbours_Å": {"Ru–Al": 2.59, "Mo–Ru": 2.6}, "neighbours": {"Mo": "8 Ru (4 at 2.60 and 4 at 2.61 Å) and 6 Al (4 at 2.99 and 2 at 3.00 Å)", "Ru1": "6 Al (2 at 2.59 and 4 at 2.60 Å), 2 Mo at 2.61 Å and 6 Ru (1 at 2.97, 4 at 3.00 and 1 at 3.04 Å)", "Ru2": "7 Al (2 at 2.59, 3 at 2.60 and 2 at 2.61 Å), 1 Mo at 2.60 Å and 6 Ru (1 at 2.99, 4 at 3.00 and 1 at 3.02 Å)", "Al1": "8 Ru at 2.59 Å, 2 Mo at 3.00 Å and 4 Al at 3.01 Å", "Al2": "8 Ru (2 at 2.59 and 6 at 2.60 Å) and 6 Al (4 at 3.00 and 2 at 3.01 Å)", "Al3": "8 Ru (4 at 2.60 and 4 at 2.61 Å), 2 Mo at 2.99 Å and 4 Al at 3.00 Å"}, "lowest_mixture_of_other_formulas": [{"formula": "MoRu4Al3", "space_group": "P4/mmm", "share_of_atoms": 0.667, "formation_energy_eV_per_atom": -0.634, "structure_is_from": "Alexandria"}, {"formula": "RuAl", "space_group": "Pm-3m", "share_of_atoms": 0.333, "formation_energy_eV_per_atom": -0.712, "structure_is_from": "the Materials Project"}], "energy_above_that_mixture_meV_per_atom": -3}, "notes_on_the_results": {"notes": ["The relaxed crystal is itself among the listed phases, one from Alexandria.", "No lower state came from starting with parallel spins."]}, "run_times": {"relaxation_and_ground_state": ["The learned potential PET-MAD, first guess at the structure, which DFT may not use (12 atoms): 12 s on 4 vCPUs (Intel Xeon).", "r²SCAN single point, 5 runs (12 atoms): from 5 s (192 k-points, light settings) to 15 s (192 k-points, spin-polarised, light settings) on 4 vCPUs, summing to 53 s.", "r²SCAN relaxation (12 atoms, 240 k-points, 5 steps): 11 s on 4 vCPUs (Intel Xeon 6975P-C).", "r²SCAN single point with band energies (12 atoms, 243 k-points, bands at 210 k-points): 9 s on 16 vCPUs (AMD EPYC).", "Together these used 7.5 vCPU-minutes."]}}